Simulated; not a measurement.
{"formula": "KLiCu2Se2", "space_group": "P-3m1", "property": "electric field gradients and quadrupole couplings", "method": {"name": "r²SCAN", "program": "dft", "known_error": "In our tests on 74 crystals, 83 quadrupole couplings of various elements lay typically 10% from the measured ones, and within 25% four times in five, though small ones can be far off."}, "notes": ["The gradients are for atoms at rest. Vzz is the tensor's principal value of largest size. A coupling is the size of eQVzz/h, for the isotope's tabulated quadrupole moment Q (Stone, IAEA, INDC(NDS)-0833, 2021).", "The remaining notes are on the crystal's structure and ground state.", "r²SCAN puts Cu's and Ag's filled d levels too high, so such a compound's gap is typically 0.6 to 1.1 eV too narrow, and can close."], "values": {"sites": {"K": {"Vzz_1e21_V_per_m2": -1.37, "asymmetry": 0.0, "isotope": "39K", "quadrupole_coupling_size_MHz": 2.0, "highest_NQR_line_MHz": 1.0}, "Li": {"Vzz_1e21_V_per_m2": 0.018, "asymmetry": 0.0, "isotope": "7Li", "quadrupole_coupling_size_MHz": 0.017, "highest_NQR_line_MHz": 0.009}, "Cu": {"Vzz_1e21_V_per_m2": 6.96, "asymmetry": 0.0, "Vzz_axis": "along c", "isotope": "63Cu", "quadrupole_coupling_size_MHz": 37.0, "highest_NQR_line_MHz": 18.5}, "Se": {"Vzz_1e21_V_per_m2": -9.08, "asymmetry": 0.0}}}, "structure": {"cell": {"a": 4.124, "c": 8.067}, "sites": [["K", "1a", 0, 0, 0], ["Li", "1b", 0, 0, 0.5], ["Cu", "2d", "1/3", "2/3", 0.327], ["Se", "2d", "1/3", "2/3", 0.7093]], "relaxed_in": "r²SCAN", "starting_structure": "a calculated one from the Alexandria database"}, "ground_state": {"method": "r²SCAN", "program": "dft", "energy_above_hull_meV_per_atom": 73, "magnetic_order": "none"}, "notes_on_the_results": {"notes": ["By Löwdin's projections, Cu's d orbitals hold 9.86 electrons, and dxy + dx²−y² − (dxz + dyz)/2 − dz² is −0.03, with z along the axis of Vzz. These counts move charge from anions to cations, so they compare only between sites with like neighbours, and to about 0.03 electron. A positive imbalance makes Vzz more positive, but uneven p orbitals, which aren't counted, often outweigh it."]}, "run_times": {"this_property": ["r²SCAN single point with electric field gradients (6 atoms, 405 k-points): 4 s on 4 vCPUs (AMD EPYC).", "r²SCAN single point (6 atoms, 405 k-points): 5 s on 4 vCPUs (AMD EPYC).", "Together these used 36 vCPU-seconds."]}}